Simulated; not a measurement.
{"formula": "Rb3PrBi2Se6", "space_group": "C2/m", "property": "electric field gradients and quadrupole couplings", "method": {"name": "r²SCAN+rVV10", "program": "our DFT code", "known_error": "In our tests on 74 crystals, 83 quadrupole couplings of various elements lay typically 10% from the measured ones, and within 25% four times in five, though small ones can be far off."}, "notes": ["The gradients are for atoms at rest. Vzz is the tensor's principal value of largest size. A coupling is the size of eQVzz/h, for the isotope's tabulated quadrupole moment Q (Stone, IAEA, INDC(NDS)-0833, 2021, and for Bi arXiv:2503.19488). A site's number counts its element's sites in the structure's order. The gradients are calculated with harder PAW data than usual, which can change the gradients at elements other than Bi by about a tenth.", "Spin–orbit coupling is left out, which can move the gradients at and beside Bi. In our tests it moved some heavy elements' by next to nothing, and Bi's in Bi₂Se₃ by over half.", "Any hyperfine field from the 4f moments of Pr is left out.", "The remaining notes are on the crystal's structure and ground state.", "Pr is calculated as trivalent, with its 4f electrons held in the core, so their moment and levels are left out. Its PAW file is pslibrary's, regenerated with an added f projector that was set by agreement with VASP.", "Without spin–orbit coupling, the gap in r²SCAN+rVV10 of a compound of Pb, Bi or Po can be far wider than the real one, as it is in PbTe and Bi₂Te₃.", "With spin–orbit coupling a gap in r²SCAN+rVV10 is usually too narrow, so it needn't be nearer the real one than the gap without.", "The ground state's values with spin–orbit coupling are our DFT code's without it, plus the changes that VASP finds in r²SCAN, since our DFT code can't add it with our PAW files that hold 4f electrons in the core."], "caution": "The crystal's structure or ground state is in some doubt; see the notes after the results.", "structure": {"cell": {"a": 7.482, "b": 12.961, "c": 8.308, "beta": 107.48}, "sites": [["Rb", "2a", 0, 0, 0], ["Rb", "4g", 0, 0.3334, 0], ["Pr", "2d", 0, 0.5, 0.5], ["Bi", "4h", 0, 0.1667, 0.5], ["Se", "4i", 0.2315, 0, 0.7049], ["Se", "8j", 0.2368, 0.3316, 0.7051]], "relaxed_in": "r²SCAN+rVV10", "starting_structure": "a calculated one from the Alexandria database"}, "values": {"sites": {"Rb1": {"Vzz_1e21_V_per_m2": -4.63, "asymmetry": 0.06, "isotope": "87Rb", "quadrupole_coupling_size_MHz": 15.0, "highest_NQR_line_MHz": 7.48}, "Rb2": {"Vzz_1e21_V_per_m2": -4.51, "asymmetry": 0.06, "isotope": "87Rb", "quadrupole_coupling_size_MHz": 14.6, "highest_NQR_line_MHz": 7.29}, "Pr": {"Vzz_1e21_V_per_m2": null}, "Bi": {"Vzz_1e21_V_per_m2": -2.42, "asymmetry": 0.01, "Vzz_axis": "at 57° to its shortest bond (to Se)", "isotope": "209Bi", "quadrupole_coupling_size_MHz": 24.7, "highest_NQR_line_MHz": 4.12}, "Se1": {"Vzz_1e21_V_per_m2": -14.0, "asymmetry": 0.16}, "Se2": {"Vzz_1e21_V_per_m2": -14.0, "asymmetry": 0.16}}}, "ground_state": {"method": "r²SCAN+rVV10", "program": "our DFT code", "energy_above_hull_meV_per_atom": 1, "magnetic_order_without_4f_moments": "none"}, "notes_on_the_results": {"notes": ["In 10²¹ V/m², Vzz comes out as +4.25 (asymmetry 0.01) at Pr. That isn't given as a value, since the 4f electrons are frozen as a round shell, which leaves out their own gradient.", "By Löwdin's projections, Bi's p orbital along the axis of Vzz holds 0.76 electrons, and the two across it 0.74 each on average. These counts move charge from anions to cations, so they compare only between sites with like neighbours, and to about 0.03 electron. In our tests an imbalance of under 0.2 electron followed the gradient poorly.", "The remaining notes are on the crystal's structure and ground state.", "The ground state's band edges weren't searched for again with spin–orbit coupling, so its gap with that may be too wide."]}, "run_times": {"this_property": ["Our DFT code, r²SCAN+rVV10 single point with electric field gradients (12 atoms, 100 k-points, 800 eV cutoff): 45 s on 16 vCPUs (Intel Xeon).", "Our DFT code, r²SCAN+rVV10 single point (12 atoms, 100 k-points): 26 s on 16 vCPUs (Intel Xeon).", "Together these used 19 vCPU-minutes."]}}